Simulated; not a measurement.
{"formula": "LaMgFeSnO6", "space_group": "Pc", "property": "orbital make-up of the electronic states", "method": {"name": "r²SCAN+U (U = 2.5 eV on Fe), with Löwdin's projections of the states", "program": "our DFT code", "known_error": "In our tests on eleven compounds of Cr to Ni, VASP's U, which acts on other orbitals than our DFT code's, gave the d states 1 to 9 points more of the valence edge, in one made the lowest empty state another band's, and moved the d states' centre up by up to 0.4 eV and the anion's p down by up to 0.6 in the five where those were compared, while another choice of orbitals often changes a share by 10 to 60% of itself."}, "notes": ["Our DFT code projects the states on free atoms' orbitals, made orthogonal by Löwdin's method, and our own script averages over energy, so counts and shares are approximate.", "A shell's centre is the mean energy of the middle 80% of its filled states, over all its element's atoms, and its marks are the means around their 10% and 90% points. Its count includes its share of the bonds, so a formally empty shell has one too.", "What a shell has below the lowest energy that is counted, as in the 2s bands of N, O and F, is left out, so its count can be short.", "Energies are from the valence-band top, and states are counted down to −12 eV, or −17 for Sn 5s. A shell may have gaps between its marks, so its centre is a mean and needn't be a level. Weight in a distant band can pull a mark far out, and the centre too.", "The U lowers the filled states of the shell that it acts on and raises the empty ones, so these figures depend on its size.", "The shares of the highest filled and the lowest empty state are means over any states that are degenerate with them. Those within 0.3 eV can differ, since a flatter band nearby can outweigh that state.", "The rest of the states lies in shells that aren't named, such as most elements' outer s, or in no orbital, as between the atoms. Most metals' empty p shells aren't projected on, so their neighbours' counts and shares take in part of that weight.", "The d shell of La is wide enough to take in part of the neighbours' states, so its weight in the filled states can be too high.", "The f shell of La is empty in the free atom, so its count is mixed in from other states, and its weight in the filled states depends much on the projection.", "These states are calculated without spin–orbit coupling, which would split Sn 5p.", "The remaining notes are on the crystal's structure and ground state.", "In our tests on oxides, the gap in r²SCAN with a U missed measured ones by 0.5 eV on average, and was about as often too wide as too narrow.", "r²SCAN+U can choose the wrong magnetic order, or give one to a crystal that really has none."], "values": {"filled_shells": {"La 5d": {"electrons_per_atom": 1.2, "centre_eV": -2.86, "lower_mark_eV": -5.2, "upper_mark_eV": -1.1}, "La 4f": {"electrons_per_atom": 0.2, "centre_eV": -1.89, "lower_mark_eV": -4.4, "upper_mark_eV": -0.7}, "Fe 3d": {"electrons_per_atom": 5.6, "centre_eV": -5.56, "lower_mark_eV": -6.8, "upper_mark_eV": -1.7}, "Sn 5s": {"electrons_per_atom": 0.6, "centre_eV": -6.65, "lower_mark_eV": -7.4, "upper_mark_eV": -3.8}, "Sn 5p": {"electrons_per_atom": 0.9, "centre_eV": -3.95, "lower_mark_eV": -5.5, "upper_mark_eV": -2.0}, "O 2p": {"electrons_per_atom": 5.1, "centre_eV": -2.24, "lower_mark_eV": -5.0, "upper_mark_eV": -0.7}}, "shares_within_0.3_eV_of_the_valence_band_top_percent": {"O 2p": 80, "Fe 3d": 14, "La 5d": 1, "Sn 5p": 1, "La 4f": 1, "the rest": 4}, "shares_within_0.3_eV_of_the_conduction_band_bottom_percent": {"Fe 3d": 87, "O 2p": 8, "La 5d": 1, "La 4f": 1, "Sn 5s": 1, "the rest": 1}, "shares_of_the_highest_filled_state_percent": {"O 2p": 81, "Fe 3d": 13, "La 4f": 1, "Sn 5s": 1, "La 5d": 1, "the rest": 4}, "shares_of_the_lowest_empty_state_percent": {"Fe 3d": 86, "O 2p": 7, "Sn 5s": 3, "La 5d": 1, "La 4f": 1, "Sn 5p": 1, "the rest": 2}}, "structure": {"cell": {"a": 5.405, "b": 5.596, "c": 9.48, "beta": 124.35}, "sites": [["Mg", "2a", 0, 0.1913, 0], ["La", "2a", 0.4612, 0.2876, 0.501], ["Fe", "2a", 0.2233, 0.2485, 0.7524], ["Sn", "2a", 0.7206, 0.2502, 0.2487], ["O", "2a", 0.0637, 0.0188, 0.3159], ["O", "2a", 0.3434, 0.4438, 0.1882], ["O", "2a", 0.4347, 0.0279, 0.6902], ["O", "2a", 0.6148, 0.2788, 1.001], ["O", "2a", 0.8828, 0.1944, 0.5035], ["O", "2a", 0.9737, 0.442, 0.8148]], "relaxed_in": "r²SCAN+U (U = 2.5 eV on Fe)", "starting_structure": "a guess, made by putting other elements into a known structure and scaling its cell"}, "ground_state": {"method": "r²SCAN+U", "program": "our DFT code", "energy_above_hull_meV_per_atom": 133, "magnetic_order": "antiferromagnetic"}, "run_times": {"this_property": ["Our DFT code, r²SCAN+U single point with density of states (40 atoms, 4×4×4 k-mesh, 448-point k-mesh for the density of states, spin-polarised): 5.3 min on 16 vCPUs (AMD EPYC)."]}}